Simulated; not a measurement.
{"material": "amorphous Hf₀.₉Tm₀.₁O₁.₉₅ on 4H-SiC", "family": "amorphous insulators on GaN and silicon carbide", "design": {"channel": "4H-SiC", "host": "Hf", "guest": "Tm", "share": 0.1, "nitrogen": 0}, "what": "one cell of amorphous Hf₀.₉Tm₀.₁O₁.₉₅", "formula": "Hf32Tm4O70", "method": "Quenched from the melt with the learned potential PET-MAD, which also gave the vibrations, and relaxed with its cell in r²SCAN (our DFT code). The gap with vibrations is from one snapshot, so its difference from the gap at rest is noisy. A gap is at Γ. It passes over one filled level for every 20 anions, and up to as many empty ones that are spread over fewer than ten atoms. The optical permittivity is from r²SCAN in VASP.", "check_against_measurements": {"summary": "Barriers for holes were compared with 18 photoemission values from three groups, mostly of simple oxides on GaN. A change of insulator within one group's values was 0.63 eV off, against 1.03 eV for predicting no change, but among the metal oxides alone it was hardly better than predicting no change. Barriers for electrons failed the same check (1.6 eV off, no better than no change), and oxynitrides, the interface's own dipole and the other properties are unchecked.", "properties": {"barrier for holes": {"bar": "missed, with an error in a change of 0.63 eV, where 0.5 was allowed and predicting no change gives 1.03", "least_change_taken_as_resolved": "0.65 eV"}}, "failed": {"barrier for electrons": "an error in a change of 1.63 eV, against a bar of 0.50 and 1.60 for predicting no change"}}, "known_limit": "Against 12 measured cases on GaN and SiC, ten of this method's conduction edges were within about 0.8 eV, as often high as low. MgO's was about 3 eV too low, and that of an oxide of Al and Ti 1.5 eV too high. So a change in the barrier for electrons between insulators was no better than predicting none. Where our DFT code holds a lanthanide's 4f shell in the core, it uses pslibrary's PAW files with an added f projector. That projector was set by agreement with VASP, so a repeat in VASP isn't wholly independent.", "caveats": ["The learned potential treated Tm as Lu. DFT has Tm with its 4f shell in the core, so the edges leave out any 4f levels.", "By our own rule, a cell is partly crystallised if its cations' strongest Bragg peak is over half a perfect crystal's. Glassy ones have 0.15 to 0.4 of it, and some lie between.", "The hybrid's gaps of these glasses can miss those of real films by about 2 eV either way. Silica's is 9.9 eV against a measured 8.9 (Afanas'ev and Stesmans, 2000), and MgO's barriers on GaN are 2.3 eV for holes and 0.1 for electrons, against a measured 1.2 and 2.8 (Supardan and colleagues, 2019)."], "quench_ps": 13.8, "partly_crystallised": false, "density_g_cm3": 8.846, "optical_permittivity_zz": 4.028, "gap_ev": {"r2scan": 4.541, "hse06": 5.617, "dielectric_dependent_pbe0": 6.354, "dielectric_dependent_pbe0_with_vibrations": 6.049}, "cations": {"Hf": {"anions_around": 6.5, "median_bond_angstrom": 2.111}, "Tm": {"anions_around": 7.0, "median_bond_angstrom": 2.278}}, "largest_force_left_ev_angstrom": 0.061, "structure_from_learned_potential": {"lattice_angstrom": [[11.264, 0.0, 0.0], [0.0, 11.264, 0.0], [0.0, 0.0, 11.264]], "sites_fractional": [["O", 0.0348, 0.8844, 0.9252], ["Hf", 0.5338, 0.4847, 0.4247], ["Hf", 0.7685, 0.7434, 0.3801], ["Tm", 0.3169, 0.6894, 0.3853], ["Hf", 0.4046, 0.7028, 0.6798], ["Hf", 0.4021, 0.4192, 0.6628], ["O", 0.7584, 0.4866, 0.721], ["O", 0.2229, 0.4203, 0.603], ["O", 0.6967, 0.1382, 0.3733], ["O", 0.1859, 0.4883, 0.0369], ["O", 0.1098, 0.996, 0.2097], ["O", 0.721, 0.626, 0.044], ["O", 0.7844, 0.9066, 0.9448], ["Hf", 0.7923, 0.4684, 0.54], ["O", 0.5556, 0.9712, 0.8726], ["Hf", 0.1665, 0.0993, 0.0719], ["Hf", 0.0364, 0.6057, 0.3669], ["Hf", 0.1346, 0.7813, 0.821], ["Hf", 0.5283, 0.0944, 0.7442], ["Hf", 0.1076, 0.5493, 0.6399], ["O", 0.4839, 0.7876, 0.076], ["O", 0.56, 0.7742, 0.6916], ["O", 0.8404, 0.328, 0.1639], ["O", 0.4958, 0.0103, 0.5878], ["O", 0.0865, 0.2666, 0.1134], ["Hf", 0.2942, 0.2202, 0.8312], ["Hf", 0.9199, 0.8994, 0.5894], ["O", 0.266, 0.1471, 0.218], ["O", 0.3506, 0.8043, 0.5433], ["Tm", 0.2633, 0.9562, 0.6119], ["O", 0.1614, 0.9181, 0.4316], ["O", 0.8388, 0.1185, 0.02], ["O", 0.6134, 0.8586, 0.399], ["O", 0.054, 0.1478, 0.9229], ["O", 0.4615, 0.0663, 0.3008], ["Hf", 0.6235, 0.8819, 0.5727], ["O", 0.9367, 0.6847, 0.0732], ["Hf", 0.0143, 0.8997, 0.3245], ["Hf", 0.1087, 0.6402, 0.1104], ["O", 0.3243, 0.8291, 0.795], ["O", 0.4126, 0.5669, 0.5349], ["O", 0.957, 0.7719, 0.4482], ["O", 0.026, 0.4175, 0.7377], ["Hf", 0.9328, 0.2755, 0.0186], ["Hf", 0.8091, 0.1542, 0.5064], ["O", 0.8598, 0.2947, 0.8468], ["O", 0.5374, 0.321, 0.3434], ["O", 0.6531, 0.1771, 0.8559], ["O", 0.0192, 0.5027, 0.2108], ["Hf", 0.9933, 0.2378, 0.7167], ["O", 0.3153, 0.1929, 0.0032], ["O", 0.3845, 0.3017, 0.5224], ["O", 0.9577, 0.5284, 0.523], ["O", 0.1714, 0.2008, 0.7029], ["O", 0.9244, 0.4555, 0.0006], ["O", 0.2546, 0.9614, 0.0049], ["O", 0.587, 0.4121, 0.5948], ["Hf", 0.5569, 0.6052, 0.1374], ["O", 0.0921, 0.8792, 0.6711], ["Hf", 0.1953, 0.3923, 0.2006], ["Hf", 0.5345, 0.8966, 0.2253], ["O", 0.0144, 0.2161, 0.5395], ["O", 0.8307, 0.2921, 0.6284], ["O", 0.6811, 0.5842, 0.4548], ["Hf", 0.924, 0.0105, 0.895], ["O", 0.8577, 0.8467, 0.25], ["O", 0.2883, 0.1009, 0.478], ["O", 0.6372, 0.1879, 0.6157], ["O", 0.6562, 0.7419, 0.2223], ["O", 0.2876, 0.3958, 0.8225], ["O", 0.4458, 0.5548, 0.7771], ["Hf", 0.1978, 0.2637, 0.512], ["Hf", 0.7862, 0.7953, 0.0904], ["Hf", 0.8405, 0.5174, 0.1485], ["O", 0.4605, 0.2668, 0.7608], ["O", 0.3535, 0.0608, 0.7722], ["O", 0.478, 0.0224, 0.077], ["O", 0.2143, 0.5724, 0.2612], ["O", 0.2104, 0.7025, 0.9724], ["O", 0.7791, 0.7835, 0.5635], ["O", 0.7864, 0.3411, 0.4167], ["O", 0.6648, 0.4711, 0.2107], ["O", 0.924, 0.0093, 0.4513], ["O", 0.1595, 0.3441, 0.3661], ["Hf", 0.6582, 0.061, 0.0066], ["Hf", 0.6966, 0.2877, 0.2632], ["Hf", 0.4069, 0.8982, 0.9551], ["Tm", 0.9011, 0.5204, 0.8326], ["O", 0.3631, 0.8519, 0.2849], ["O", 0.4434, 0.5474, 0.0214], ["O", 0.4695, 0.5983, 0.3007], ["O", 0.3648, 0.3564, 0.1773], ["O", 0.6116, 0.206, 0.1202], ["O", 0.8563, 0.6062, 0.3085], ["Hf", 0.2751, 0.0026, 0.3237], ["Hf", 0.308, 0.547, 0.9158], ["O", 0.1621, 0.6347, 0.4907], ["O", 0.6853, 0.9505, 0.1431], ["Hf", 0.4297, 0.1968, 0.1557], ["O", 0.087, 0.7475, 0.257], ["Hf", 0.6922, 0.3124, 0.7393], ["Tm", 0.5037, 0.1672, 0.4618], ["O", 0.2329, 0.6295, 0.7453], ["O", 0.0088, 0.6615, 0.7653], ["O", 0.7569, 0.9999, 0.6023], ["O", 0.9322, 0.0543, 0.7245]]}, "structure_after_r2scan": {"lattice_angstrom": [[11.122, 0.263, -0.315], [0.263, 11.403, -0.049], [-0.315, -0.049, 11.127]], "sites_fractional": [["O", 0.9837, 0.8987, 0.8259], ["Hf", 0.5456, 0.4907, 0.4131], ["Hf", 0.7761, 0.7473, 0.3846], ["Tm", 0.3078, 0.6994, 0.3829], ["Hf", 0.4185, 0.6923, 0.6907], ["Hf", 0.4081, 0.4137, 0.6557], ["O", 0.7579, 0.4947, 0.7292], ["O", 0.2206, 0.4203, 0.6014], ["O", 0.7308, 0.1648, 0.3821], ["O", 0.168, 0.4886, 0.022], ["O", 0.1061, 0.992, 0.2137], ["O", 0.7095, 0.6384, 0.0448], ["O", 0.7824, 0.9182, 0.9602], ["Hf", 0.7918, 0.4906, 0.5504], ["O", 0.551, 0.9784, 0.8894], ["Hf", 0.1535, 0.0918, 0.0603], ["Hf", 0.0369, 0.5989, 0.3619], ["Hf", 0.1514, 0.8136, 0.83], ["Hf", 0.5508, 0.0844, 0.7441], ["Hf", 0.107, 0.5593, 0.6397], ["O", 0.4839, 0.7977, 0.0716], ["O", 0.5773, 0.7532, 0.718], ["O", 0.8404, 0.3331, 0.1746], ["O", 0.5189, 0.0, 0.5879], ["O", 0.0813, 0.2626, 0.1032], ["Hf", 0.3126, 0.2172, 0.8235], ["Hf", 0.9381, 0.8564, 0.6375], ["O", 0.2643, 0.1391, 0.2077], ["O", 0.3859, 0.791, 0.5437], ["Tm", 0.2907, 0.9468, 0.6054], ["O", 0.1891, 0.883, 0.4207], ["O", 0.828, 0.1265, 0.0371], ["O", 0.6366, 0.8741, 0.4148], ["O", 0.0229, 0.13, 0.9265], ["O", 0.4642, 0.0661, 0.3239], ["Hf", 0.6411, 0.8551, 0.601], ["O", 0.9308, 0.686, 0.0392], ["Hf", 0.0202, 0.8913, 0.3399], ["Hf", 0.1013, 0.6395, 0.1041], ["O", 0.344, 0.8278, 0.7989], ["O", 0.4174, 0.5519, 0.5315], ["O", 0.9657, 0.7575, 0.448], ["O", 0.0174, 0.4486, 0.753], ["Hf", 0.9178, 0.2729, 0.0198], ["Hf", 0.8525, 0.1407, 0.525], ["O", 0.8591, 0.2829, 0.8382], ["O", 0.5173, 0.308, 0.3279], ["O", 0.6939, 0.1399, 0.8495], ["O", 0.011, 0.5034, 0.1958], ["Hf", 0.9944, 0.2706, 0.7169], ["O", 0.2959, 0.1681, 0.9863], ["O", 0.3847, 0.2621, 0.5518], ["O", 0.9616, 0.5224, 0.5143], ["O", 0.1678, 0.2135, 0.7127], ["O", 0.8834, 0.4502, 0.9863], ["O", 0.2173, 0.9425, 0.9638], ["O", 0.5856, 0.3937, 0.5921], ["Hf", 0.5468, 0.622, 0.1356], ["O", 0.1283, 0.8767, 0.6588], ["Hf", 0.1847, 0.3907, 0.1908], ["Hf", 0.5388, 0.9031, 0.2447], ["O", 0.0132, 0.2264, 0.5285], ["O", 0.8318, 0.3162, 0.6095], ["O", 0.6671, 0.6099, 0.4663], ["Hf", 0.8704, 0.0391, 0.86], ["O", 0.8649, 0.8432, 0.2498], ["O", 0.2556, 0.0901, 0.4756], ["O", 0.675, 0.1657, 0.6203], ["O", 0.6526, 0.749, 0.2311], ["O", 0.3032, 0.3897, 0.8209], ["O", 0.4503, 0.5412, 0.7778], ["Hf", 0.1976, 0.2605, 0.5123], ["Hf", 0.78, 0.8013, 0.0921], ["Hf", 0.8248, 0.5156, 0.1426], ["O", 0.4996, 0.261, 0.7726], ["O", 0.3685, 0.0624, 0.7554], ["O", 0.4645, 0.0283, 0.0952], ["O", 0.2104, 0.5622, 0.2585], ["O", 0.1943, 0.703, 0.9719], ["O", 0.7955, 0.7567, 0.5729], ["O", 0.7228, 0.4024, 0.4086], ["O", 0.6493, 0.4744, 0.1941], ["O", 0.927, 0.979, 0.4828], ["O", 0.1698, 0.3369, 0.3586], ["Hf", 0.6564, 0.0653, 0.0241], ["Hf", 0.695, 0.298, 0.2626], ["Hf", 0.4048, 0.9136, 0.9604], ["Tm", 0.8916, 0.5696, 0.845], ["O", 0.3703, 0.8541, 0.278], ["O", 0.4282, 0.5629, 0.0214], ["O", 0.4645, 0.6058, 0.2965], ["O", 0.3484, 0.3512, 0.1473], ["O", 0.6026, 0.213, 0.1195], ["O", 0.8501, 0.6057, 0.3025], ["Hf", 0.2735, 0.0014, 0.3202], ["Hf", 0.2945, 0.5423, 0.9104], ["O", 0.167, 0.6297, 0.4905], ["O", 0.6822, 0.9543, 0.1573], ["Hf", 0.4293, 0.2, 0.1793], ["O", 0.0853, 0.7412, 0.255], ["Hf", 0.6968, 0.3092, 0.7322], ["Tm", 0.5376, 0.1724, 0.4703], ["O", 0.2329, 0.6405, 0.7522], ["O", 0.9978, 0.6927, 0.7304], ["O", 0.7693, 0.9417, 0.696], ["O", 0.919, 0.1053, 0.6975]]}, "run_times": ["r²SCAN and HSE06 on the channel's crystal in our DFT code (8 atoms): 8 s on 16 vCPUs (Intel Xeon).", "melt, quench and vibrations of the glass with PET-MAD, 6 runs (106 atoms): 1,986 to 2,251 s each on 4 vCPUs (AMD EPYC).", "r²SCAN relaxation of the glass in our DFT code, 6 runs (106 atoms): 213 to 810 s each on 16 vCPUs (AMD EPYC, Intel Xeon).", "levels of the glass in our DFT code, once with HSE06 and twice with dielectric-dependent PBE0, 6 runs (106 atoms): 457 to 835 s each on 16 vCPUs (AMD EPYC, Intel Xeon).", "melt and quench of the insulator on the channel with PET-MAD, 10 runs (286 atoms): 1,159 to 1,837 s each on 16 vCPUs (AMD EPYC).", "r²SCAN relaxation of the stack in our DFT code, 10 runs (382 atoms): 309 to 1,079 s each on 16 vCPUs (AMD EPYC, Intel Xeon)."]}